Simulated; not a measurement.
{"formula": "CuFeAlS4", "space_group": "P4_122", "property": "Bader charges", "method": {"name": "r²SCAN, with Bader's analysis of the density", "program": "our DFT code", "known_error": "In our tests on over 100 crystals, our DFT code's and VASP's mean charges of an element differed by 0.01 e in the median, and by about 0.3 e at most, in perchlorates, where our DFT code's match a calculation with all the electrons."}, "notes": ["Sites are numbered by element in the order of the structure's list, and are given only where an element's atoms differ by 0.05 e or more.", "A Bader charge is not an oxidation state: in a salt it's usually smaller, and in an alloy it also counts how the atoms share the space.", "Our own script averages the atoms' charges, and gives any maximum of the density on a bond between two like atoms of a non-metal or metalloid to those atoms.", "Electrons between the atoms, as in an electride, count as an atom's unless the density has a maximum there.", "The remaining notes are on the crystal's structure and ground state.", "r²SCAN can give a metal moments that are too large, or that the real one lacks, and can choose the wrong order."], "caution": "The crystal's structure or ground state is in some doubt; see the notes after the results.", "values": {"mean_charges_e": {"Cu": 0.61, "Fe": 1.11, "Al": 2.36, "S": -1.02}, "charges_of_unlike_sites_e": {"S1": -0.89, "S2": -1.15}, "mean_basin_volumes_Å3": {"Cu": 13.3, "Fe": 9.2, "Al": 4.5, "S": 22.3}}, "structure": {"cell": {"a": 6.914, "c": 9.712}, "sites": [["Cu", "4c", 0.2462, 0.2462, 0.375], ["Fe", "4a", 0, 0.247, 0], ["Al", "4b", 0.5, 0.2496, 0], ["S", "8d", 0.015, 0.2431, 0.7614], ["S", "8d", 0.2431, 0.4804, 0.9968]], "relaxed_in": "r²SCAN", "starting_structure": "a calculated one from the Open Quantum Materials Database"}, "ground_state": {"method": "r²SCAN", "program": "our DFT code", "energy_above_hull_meV_per_atom": 59, "magnetic_order": "antiferromagnetic"}, "notes_on_the_results": {"notes": ["The remaining notes are on the crystal's structure and ground state.", "In its magnetic order, a distortion strains the crystal by up to 0.4% and shifts atoms by up to 0.02 Å, which is averaged out in the structure that is given.", "The ground state's bands, in r²SCAN, touch or overlap only slightly, and that functional can close a real gap."]}, "run_times": {"this_property": ["Our DFT code, r²SCAN single point with Bader charges (28 atoms, 192 k-points, spin-polarised): 4.9 min on 16 vCPUs (AMD EPYC)."]}}